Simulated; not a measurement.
{"formula": "EuAg2Te2", "space_group": "P-3m1", "property": "relaxed structure and formation energy", "method": {"name": "r²SCAN+rVV10", "program": "our DFT code"}, "notes": ["A learned potential took the relaxation's first steps, and DFT finished it. No distortion of lower symmetry was looked for, except any that an order of spins or orbitals brings, so the crystal may be unstable against one.", "The values with spin–orbit coupling rest on a further run, with no atom moved and the spins started along c. All the others leave it out. In our tests on six compounds, our DFT code and VASP differed by 0.01 eV per atom on average in the coupling's effect on the formation energy.", "The hull is built from a list of measured and predicted phases of these elements, in the same method. Most of those were relaxed by a learned potential and then loosely by DFT, which in a few left the potential's cell as it was.", "In our tests the cohesive energies of 22 transition metals missed by 0.4 eV per atom on average, and a compound carries its elements' errors in proportion.", "r²SCAN can make the volume of a compound of divalent Eu 5% too small.", "Its two gaps alone don't show whether spin–orbit coupling has inverted the bands.", "With spin–orbit coupling a gap in r²SCAN+rVV10 is usually too narrow, unless the bands are inverted, so it needn't be nearer the real one than the gap without.", "r²SCAN+rVV10 can choose the wrong magnetic order, or give one to a crystal that really has none."], "caution": "Some of these results are doubtful; see the notes after them.", "values": {"formation_energy_eV_per_atom": -0.823, "energy_above_hull_meV_per_atom": 15, "cohesive_energy_eV_per_atom": 3.57, "band_gap_eV": 0.24, "gap_is_direct": true, "least_direct_gap_eV": 0.24, "density_g_per_cm3": 7.38, "volume_Å3_per_atom": 28.03, "magnetic_order": "ferromagnetic", "kind_of_order_is_decided_in_this_method": false, "net_moment_μB_per_formula_unit": 7.0, "formation_energy_with_spin_orbit_eV_per_atom": -0.813, "band_gap_with_spin_orbit_eV": 0.09, "dimensions_of_bonding": 3, "is_polar": false, "nearest_neighbours_Å": {"Ag–Te": 2.86, "Eu–Te": 3.24}, "neighbours": {"Ag": "4 Te at 2.86 Å and 3 Ag at 3.26 Å [AgTe₄ tetrahedron]", "Eu": "6 Te at 3.24 Å [EuTe₆ octahedron]", "Te": "4 Ag at 2.86 Å and 3 Eu at 3.24 Å"}, "shortest_distances_of_other_pairs_Å": {"Ag–Eu": 3.9}, "lowest_mixture_of_other_formulas": [{"formula": "Ag2Te", "space_group": "P2_1/c", "share_of_atoms": 0.6, "formation_energy_eV_per_atom": -0.081, "structure_is_from": "the Materials Project"}, {"formula": "EuTe", "space_group": "Fm-3m", "share_of_atoms": 0.4, "formation_energy_eV_per_atom": -1.973, "structure_is_from": "the Materials Project"}], "energy_above_that_mixture_meV_per_atom": 15}, "structure": {"cell": {"a": 4.633, "c": 7.537}, "sites": [["Ag", "2d", "1/3", "2/3", 0.3769], ["Eu", "1a", 0, 0, 0], ["Te", "2d", "1/3", "2/3", 0.757]], "relaxed_in": "r²SCAN+rVV10", "before_relaxation": {"source": "a calculated one from the Alexandria database", "space_group": "P-3m1", "cell": {"a": 4.697, "c": 7.572}, "sites": [["Ag", "2d", "1/3", "2/3", 0.3719], ["Eu", "1a", 0, 0, 0], ["Te", "2d", "1/3", "2/3", 0.757]]}}, "notes_on_the_results": {"notes": ["Through its 4 Te, Ag shares edges with 3 Ag and 3 Eu, and corners with 6 Ag (Ag–Te–Ag 108°) and 6 Eu. Through its 6 Te, Eu shares edges with 6 Ag and 6 Eu, and corners with 12 Ag.", "The formation energy is relative to fcc Ag, distorted bcc Eu (antiferromagnetic in r²SCAN+rVV10) and trigonal Te.", "Learned potentials relaxed some other structures of this formula and put them higher, and DFT didn't calculate them, so one may still be lower. The nearest is in space group Pnma, and is estimated to lie about 55 meV per atom higher.", "The relaxed crystal is itself among the listed phases, one from Alexandria.", "The magnetic order is undecided, since the lowest states are too close to rank with confidence.", "The gap depends on the order: in r²SCAN+rVV10 and on the same k-points, another state, with opposed spins and no net moment, has a gap that is 0.13 eV wider.", "The band gap is direct, at Γ. Both edges of the gap belong to the majority spin. r²SCAN puts europium's filled 4f states too high, so the real gap may be much wider than r²SCAN's."], "on_the_method": {"known_error": "On compounds with a large volume per atom in our tests, it missed measured formation enthalpies by 0.06 eV per atom and volumes by 1.7% on average. Its competing phases and elements may have used any of our builds. Put on one zero, their energies agreed within 0.13 meV per atom in nine of ten, but about one magnetic run in fifty ended in another state."}}, "run_times": {"relaxation_and_ground_state": ["The learned potential PET-OMat, first guess at the structure, which DFT may not use (5 atoms): 16 s on 4 vCPUs (AMD EPYC).", "Our DFT code, r²SCAN+rVV10 single point, 6 runs (spin-polarised): from 9 s (5 atoms, 75 k-points) to 25 s (10 atoms, 98 k-points, light settings) on 4 vCPUs (Intel Xeon), summing to 1.7 min.", "Our DFT code, r²SCAN+rVV10 single point, 4 runs (spin-polarised): from 11 s (10 atoms, 96 k-points, light settings) to 20 s (20 atoms, 48 k-points, light settings) on 16 vCPUs (Intel Xeon), summing to 58 s.", "Our DFT code, r²SCAN+rVV10 relaxation (5 atoms, 196 k-points, spin-polarised, 5 steps): 8 s on 16 vCPUs (AMD EPYC).", "Our DFT code, r²SCAN+rVV10 single point with band energies (5 atoms, 384 k-points, bands at 117 k-points, spin-polarised): 20 s on 16 vCPUs (Intel Xeon).", "Our DFT code, r²SCAN+rVV10 single point with band energies, 3 runs (5 atoms, spin-polarised): from 10 s (108 k-points, bands at 10 k-points) to 26 s (384 k-points, bands at 13 k-points) on 4 vCPUs (Intel Xeon), summing to 60 s.", "Our DFT code, r²SCAN+rVV10+SOC single point with band energies (5 atoms, 108 k-points, bands at 10 k-points): 40 s on 4 vCPUs (Intel Xeon).", "Our DFT code, r²SCAN+rVV10+SOC single point with band energies (5 atoms, 108 k-points, with a search for the band edges over many further k-points): 11 s on 16 vCPUs (Intel Xeon).", "Together these used 40 vCPU-minutes."]}}